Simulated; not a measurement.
{"material": "amorphous Al₅₀Y₂₄Zr₁₈Ba₈ oxide", "family": "amorphous high-κ oxides", "design": {"base": "Al", "second": "Zr", "second_percent": 18, "third": "Ba", "third_percent": 8, "fourth": "Y", "fourth_percent": 24, "nitrogen": 0}, "nominal_atomic_percent": {"Al": 19.61, "Ba": 3.14, "O": 60.78, "Y": 9.41, "Zr": 7.06}, "method": "One cell of this glass, which learned potentials quenched from the melt and DFT then relaxed. One cell's values scatter about the glass's. Springs kept the hot anions from pairing. So fast a quench leaves more disorder than a real glass has, and the composition may really crystallise or unmix. VASP then calculated the cells in r²SCAN+rVV10 at one k-point, without spin. A cell counts as relaxed if no force is over 0.15 eV/Å. A learned potential proposes how the ions follow a strain or a field, and directions in which it slides are pinned. That can leave one cell's modulus a fifth too high. The moduli are Voigt's averages, an upper bound. Neighbours are counted within 1.32 times the cation's usual distance to its three nearest anions, and their means are over the cations. The mean bond length averages each kind of bond's median. The formation energy is from the elements' crystals and molecules, whose runs had their own cutoff and k-meshes, with no correction. The electrons' responses are plain r²SCAN's. The spectrum is of independent electrons on a finer mesh, with the empty bands raised by HSE06's shift. Tauc's line is fitted where α is 30,000 to 200,000 per cm, and no gap is given where it ends well below the cells' lowest transitions. The index is at 633 nm, from ε∞ in a finite field, with that spectrum's dispersion.", "check_against_measurements": {"summary": "Against measurements on dense films and bulk glasses of oxides and oxynitrides, this method's mean error, and its root-mean-square error in a change, were: density 1% low and 5% (45 cases); Young's modulus 18% low and 21% (29 cases); index 1% high and 3% (34 cases); dielectric constant κ 3% low and 37% (76 cases); Tauc gap 13% low and 23% (31 cases, and 1 with no value). Over amorphous materials of all sorts, they were 1% high and 2% for 50 bond lengths, and 1% high and 13% for 53 coordination numbers. No formation energy or thermal conductivity was compared.", "properties": {"density": {"bar": "met", "least_change_taken_as_resolved": "12%"}, "Young's modulus": {"bar": "missed, with an error in a change of 21% (23% among films), against a bar of 11% and 64% for predicting no change", "least_change_taken_as_resolved": "26%"}, "refractive index": {"bar": "missed, with an error in a change of 4.1% among films, against a bar of 3.5% and 19% for predicting no change", "least_change_taken_as_resolved": "7%"}, "dielectric constant κ": {"bar": "missed, with an error in a change of 37% (45% among films), against a bar of 15% and 90% for predicting no change", "least_change_taken_as_resolved": "57%"}, "Tauc gap": {"bar": "missed, with an error in a change of 23%, against a bar of 9% and 39% for predicting no change", "least_change_taken_as_resolved": "26%"}, "mean bond length": {"bar": "missed, with an error in a change of 2.7% among films, against a bar of 2% and 22% for predicting no change", "least_change_taken_as_resolved": "4%"}, "mean coordination number": {"bar": "missed, with an error in a change of 13% (15% among films), against a bar of 10% and 69% for predicting no change", "least_change_taken_as_resolved": "17%"}}}, "atoms_in_the_cell": {"Al": 20, "Ba": 3, "O": 62, "Y": 10, "Zr": 7}, "density_g_per_cm3": 4.457, "youngs_modulus_gpa": 130.812, "mean_coordination": 5.575, "mean_bond_length_angstrom": 2.141, "formation_energy_ev_per_atom": -3.487, "bulk_modulus_gpa": 103.975, "shear_modulus_gpa": 50.69, "failures": [], "structure_from_the_learned_potential": {"cubic_cell_side_angstrom": 10.898, "positions_angstrom": {"Al": [[3.896, 1.194, 6.188], [0.368, 5.882, 9.616], [4.079, 2.859, 2.257], [0.412, 5.381, 2.618], [7.467, 1.988, 1.781], [9.71, 7.386, 7.265], [2.812, 5.268, 0.436], [5.983, 7.049, 3.75], [6.46, 3.997, 4.135], [10.33, 1.104, 6.568], [9.477, 2.63, 3.695], [2.402, 10.57, 0.854], [10.097, 7.418, 0.653], [8.633, 5.348, 2.649], [1.611, 2.391, 4.544], [3.937, 2.163, 10.556], [7.997, 6.15, 9.428], [0.654, 7.362, 5.121], [9.167, 10.384, 8.642], [1.006, 1.022, 9.404]], "Ba": [[9.358, 9.482, 3.654], [5.252, 10.539, 3.234], [9.032, 4.282, 6.862]], "O": [[5.033, 0.772, 10.14], [10.726, 10.49, 9.401], [6.941, 7.004, 10.52], [9.937, 6.578, 2.247], [0.697, 7.499, 10.633], [5.46, 8.323, 7.942], [1.531, 3.605, 5.773], [9.883, 7.254, 5.54], [2.059, 5.252, 9.75], [5.65, 5.581, 8.784], [2.295, 10.481, 9.955], [1.316, 6.042, 4.176], [1.963, 6.048, 1.805], [2.454, 3.169, 3.165], [7.945, 10.497, 9.881], [1.0, 8.624, 3.864], [2.402, 2.165, 9.652], [7.581, 10.301, 5.245], [6.523, 8.286, 2.655], [9.548, 6.17, 10.383], [3.833, 2.65, 7.153], [0.147, 4.273, 1.179], [3.802, 5.385, 6.662], [1.66, 8.177, 6.378], [6.319, 0.021, 7.686], [3.103, 9.222, 1.714], [6.001, 7.627, 5.395], [3.198, 7.972, 8.735], [10.67, 4.247, 9.02], [0.191, 6.782, 8.093], [8.204, 6.66, 7.761], [3.286, 1.237, 1.326], [8.908, 0.845, 7.603], [9.839, 4.428, 3.613], [4.39, 6.064, 0.417], [0.225, 1.909, 3.688], [0.769, 0.062, 1.376], [2.67, 1.032, 4.881], [3.51, 8.937, 4.505], [7.935, 2.126, 10.805], [3.492, 3.654, 0.755], [6.463, 4.285, 5.845], [0.076, 10.64, 5.693], [7.551, 2.687, 3.599], [9.354, 2.052, 1.967], [3.294, 10.531, 6.897], [9.281, 8.909, 0.937], [4.825, 3.738, 3.625], [7.488, 0.158, 1.823], [9.279, 9.0, 7.659], [8.078, 4.459, 1.262], [6.894, 2.586, 7.625], [5.223, 3.108, 9.566], [9.249, 2.068, 5.461], [0.675, 1.657, 7.708], [7.91, 4.399, 9.5], [7.077, 5.605, 3.494], [10.744, 1.951, 10.511], [5.741, 2.553, 1.499], [5.108, 8.992, 10.598], [4.226, 6.56, 3.665], [5.393, 1.222, 5.303]], "Y": [[3.179, 4.799, 4.662], [1.856, 3.592, 8.016], [4.349, 10.107, 8.838], [6.104, 4.506, 0.119], [4.006, 7.59, 6.466], [7.036, 9.019, 0.66], [1.027, 2.255, 1.593], [7.14, 8.771, 6.792], [9.552, 0.254, 0.561], [1.202, 8.682, 8.884]], "Zr": [[4.853, 7.227, 9.735], [1.936, 9.991, 5.336], [5.339, 4.061, 7.528], [9.492, 3.674, 10.71], [7.238, 1.163, 6.073], [6.73, 1.416, 9.286], [2.707, 7.754, 2.912]]}}, "structure_relaxed_by_dft": {"cubic_cell_side_angstrom": 10.895, "positions_angstrom": {"Al": [[3.897, 1.191, 6.19], [0.372, 5.881, 9.608], [4.076, 2.855, 2.25], [0.413, 5.38, 2.633], [7.468, 1.993, 1.774], [9.711, 7.382, 7.261], [2.805, 5.271, 0.442], [5.981, 7.048, 3.753], [6.459, 3.99, 4.127], [10.318, 1.094, 6.56], [9.47, 2.627, 3.696], [2.405, 10.569, 0.852], [10.104, 7.413, 0.654], [8.633, 5.35, 2.653], [1.611, 2.393, 4.541], [3.932, 2.167, 10.547], [7.993, 6.146, 9.426], [0.654, 7.364, 5.121], [9.162, 10.376, 8.644], [1.002, 1.026, 9.397]], "Ba": [[9.333, 9.442, 3.645], [5.258, 10.556, 3.224], [9.027, 4.283, 6.862]], "O": [[5.026, 0.776, 10.139], [10.72, 10.487, 9.403], [6.941, 7.0, 10.523], [9.936, 6.577, 2.249], [0.702, 7.497, 10.618], [5.461, 8.321, 7.948], [1.542, 3.604, 5.775], [9.875, 7.262, 5.533], [2.061, 5.253, 9.749], [5.658, 5.577, 8.792], [2.286, 10.487, 9.95], [1.317, 6.038, 4.184], [1.962, 6.047, 1.813], [2.45, 3.169, 3.162], [7.933, 10.491, 9.875], [1.003, 8.618, 3.858], [2.397, 2.168, 9.645], [7.575, 10.298, 5.242], [6.532, 8.287, 2.663], [9.549, 6.169, 10.378], [3.837, 2.649, 7.146], [0.152, 4.282, 1.182], [3.802, 5.385, 6.673], [1.661, 8.184, 6.376], [6.31, 0.027, 7.685], [3.104, 9.218, 1.707], [6.004, 7.616, 5.402], [3.198, 7.979, 8.735], [10.669, 4.244, 9.02], [0.196, 6.768, 8.077], [8.204, 6.658, 7.761], [3.289, 1.238, 1.324], [8.9, 0.831, 7.598], [9.836, 4.427, 3.614], [4.384, 6.062, 0.427], [0.22, 1.91, 3.696], [0.769, 0.059, 1.378], [2.672, 1.036, 4.88], [3.517, 8.943, 4.492], [7.93, 2.127, 10.805], [3.483, 3.653, 0.753], [6.465, 4.268, 5.837], [0.064, 10.627, 5.682], [7.554, 2.689, 3.585], [9.361, 2.066, 1.958], [3.295, 10.524, 6.89], [9.282, 8.903, 0.932], [4.824, 3.731, 3.617], [7.496, 0.159, 1.823], [9.285, 8.995, 7.66], [8.074, 4.46, 1.268], [6.908, 2.591, 7.635], [5.21, 3.112, 9.56], [9.232, 2.064, 5.459], [0.667, 1.649, 7.7], [7.909, 4.395, 9.501], [7.076, 5.603, 3.499], [10.739, 1.95, 10.505], [5.738, 2.549, 1.495], [5.109, 8.993, 10.599], [4.233, 6.559, 3.668], [5.391, 1.226, 5.299]], "Y": [[3.186, 4.792, 4.665], [1.856, 3.603, 8.02], [4.347, 10.103, 8.836], [6.101, 4.51, 0.12], [3.998, 7.594, 6.469], [7.037, 9.02, 0.66], [1.015, 2.254, 1.593], [7.137, 8.763, 6.792], [9.552, 0.251, 0.565], [1.201, 8.685, 8.867]], "Zr": [[4.85, 7.223, 9.734], [1.933, 9.998, 5.32], [5.338, 4.059, 7.529], [9.491, 3.673, 10.716], [7.234, 1.165, 6.078], [6.727, 1.414, 9.288], [2.711, 7.752, 2.908]]}}, "run_times": ["melt and quench on the learned potential PET-MAD-S 1.6 (with VASP's single points, to correct its pressure), 6 runs (97 to 102 atoms): 5,215 to 8,200 s each on 4 vCPUs (AMD EPYC).", "r²SCAN+rVV10 relaxation in VASP, 6 runs (97 to 102 atoms): 290 to 2,021 s each on 16 vCPUs (AMD EPYC, Intel Xeon).", "r²SCAN response to a field in VASP, 4 runs (97 to 102 atoms): 1,228 to 2,127 s each on 16 vCPUs (AMD EPYC, Intel Xeon).", "r²SCAN+rVV10 force constants in VASP, 4 runs (97 to 102 atoms): 372 to 768 s each on 16 vCPUs (AMD EPYC).", "r²SCAN+rVV10 elastic constants in VASP, 6 runs (97 to 102 atoms): 662 to 1,383 s each on 16 vCPUs (AMD EPYC, Intel Xeon).", "HSE06 levels in VASP, 4 runs (97 to 102 atoms): 291 to 417 s each on 16 vCPUs (AMD EPYC).", "r²SCAN optical spectrum in VASP, 4 runs (97 to 102 atoms): 522 to 1,052 s each on 16 vCPUs (AMD EPYC, Intel Xeon)."]}